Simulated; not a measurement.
{"step": "H in the O vacancy → the vacancy + H on a nearby anion, in a cell of charge +1", "site": "a vacancy of O", "place": "0.8 Å into the amorphous HfO₂ from interface 1, amorphous In₃GaZn₂O₈ under amorphous HfO₂", "stack": "amorphous HfO₂ on amorphous In₃GaZn₂O₈", "series": ["the reactions of one O vacancy (at O210, a vacancy of O) in a stack of amorphous HfO₂ on amorphous In₃GaZn₂O₈, by the reagent", "the step H in the O vacancy → the vacancy + H on a nearby anion, in a cell of charge +1, at the O vacancy of amorphous HfO₂ in a stack of amorphous HfO₂ on amorphous In₃GaZn₂O₈, by its depth at interface 1, amorphous In₃GaZn₂O₈ under amorphous HfO₂", "H in the O vacancy → the vacancy + H on a nearby anion, in a cell of charge +1, at the vacancy that O210 leaves in a stack of amorphous HfO₂ on amorphous InGa₃Zn₂O₈, and in stacks made from the same glass, by the channel's share of In among In and Ga"], "model": "The clean cell has 260 atoms and is 11.0 × 11.0 Å in the plane. It repeats 14 Å of amorphous In₃GaZn₂O₈ and 12 Å of amorphous HfO₂, with no vacuum. The periodic stack has 14 Å of amorphous In₃GaZn₂O₈ and 12 Å of amorphous HfO₂, with two abrupt interfaces and no hydrogen. Both glasses were melted and quenched together, with walls to keep their cations from mixing, on the learned potential NEP89, and then annealed on the learned potential PET-MAD, while a restraint kept the layers from polarising along the normal. This one was chosen from 8 that r²SCAN relaxed, by their energies, gaps, built-in fields and odd coordinations. It was quenched as InGaZnO₄, and In then replaced half of the Ga, evenly in depth and on the sites with more neighbours. r²SCAN aged it by keeping whichever of 812 local disturbances lowered it, and relaxed its atoms and its period at a fixed area. The glass rearranged on that replacement, with atoms moving by up to 2.3 Å, so a site may have other neighbours than in the InGaZnO₄ stack. The disorder of so small a cell leaves a built-in field of about 0.4 V/nm in the amorphous In₃GaZn₂O₈, in r²SCAN. It is one model of many possible local structures.", "method": "Plane-wave PAW DFT in our DFT code, with waves that fade out about a cutoff of 510 eV and end at 561, the one k-point (¼, ¼, ¼) and 0.01 eV of Gaussian smearing. A model of springs sketched routes for this step, with its possible partners and the sides from which they meet. A learned potential followed those, and proposed 4 routes. The meta-GGA r²SCAN took a single point at each one's top, and relaxed the ends of the lowest 3, with all atoms free in a fixed lattice. It ran a climbing-image nudged elastic band of five inner images on 1 of them. The values in the screened hybrid HSE06 and the double range-separated hybrid HISS are single points on r²SCAN's structures. A charge's periodic images are removed by this study's own solution of Komsa and Pasquarello's model for layered dielectrics. A band edge is the bulk's in the same functional, lined up by the potential in its layer. Every functional's start, top and end were solved with a search for lower electronic states. This is one step at one site of one model, and another mechanism can be lower. The energies have no vibrations, tunnelling or temperature.", "known_errors": "Against 10 measured activation energies of H₂'s reaction with dangling bonds and of the H's loss, with zero-point terms, HSE06 was 0.35 eV off on average (16% of their size). That missed our marks, but beat predicting no change between like cases. The others' mean misses were: HISS 0.36 eV (17%), r²SCAN 0.39 eV (18%). At the Si and Ge of a channel, its barriers counted from H₂ in the gas were on average 0.33 eV too low (21%), and its energies to free an H atom 0.48 eV too high (18%). Some of the measured barriers count from H₂ dissolved in the oxide, which could move that first error by 0.1 eV (6%) either way. Those are all in Si, SiGe, SiC or SiO₂, and no other material's, passivant's or step's energy was checked. In 162 cases drawn at random, a wider search from another seed found a top over 0.1 eV lower in r²SCAN for 11, by up to 1.05 eV (65% of its barrier). In 124 cases, VASP's r²SCAN barrier on the same structures differed by 0.01 eV on average (0.9%).", "notes": ["In r²SCAN O201 has left its own site at the end, and lies 0.3 Å from the vacancy's. So the vacancy has moved, and the energies that use the end include that move.", "In r²SCAN the path passes a well of at least 0.26 eV, so it is more than one step, and only one of its tops was climbed.", "The hybrids' values are single points on r²SCAN's path.", "In r²SCAN another route's end, with the products placed otherwise, lies 0.07 eV under this one's, so the barrier from there is that much higher.", "In HSE06, HISS and r²SCAN the top has an electron in the stack's own bands, or on atoms further from the site. Its energy then may depend on this thin cell, so no barrier or reaction energy uses it.", "In HSE06, HISS and r²SCAN the end has two electrons in the stack's own bands, or on atoms further from the site. Its energy then may depend on this thin cell, so no barrier or reaction energy uses it."], "conventions": "The reaction energy is the end's less the start's. Each is this route's own local minimum, with the reactants or the products side by side, and their lowest form can lie well under it. Atoms keep their numbers in the clean stack, but for added ones and the site's own H, which follow those, and z runs across the layers. Each near atom is given in one periodic image, so a bond may cross the cell's edge. An IAO charge is an atom's charge in our DFT code's intrinsic atomic orbitals. This thin cell's gap is wider than the bulk's, so it can hold a carrier on atoms that it would leave in a thick layer.", "bonds_in_r²SCAN": {"broken": ["In5–O191", "In5–O195", "In9–O218", "In9–O250", "Hf161–H261", "Hf167–O201", "Hf172–O201", "Hf173–H261", "Hf174–H261"], "formed": ["In5–O260", "Hf144–O195", "Hf161–O201", "Hf174–O221", "O257–H261"]}, "paths": {"r²SCAN": {"note": "These energies are of the electronic state that the band followed. With the atoms unmoved, the search for lower states lowered the top by 0.25 eV. Only the start, top and end were searched.", "distance_along_it_angstrom": [0.0, 1.16, 2.64, 3.87, 5.26, 6.35, 7.47], "uncorrected_energy_eV": [0.0], "lengths_angstrom": {"In5–O191": [2.24, 2.39, 2.42, 2.45, 2.54, 2.91, 3.04], "In5–O195": [2.45, 3.23, 3.34, 3.31, 3.37, 3.49, 3.5], "In5–O260": [3.14, 2.53, 2.42, 2.45, 2.38, 2.26, 2.22], "In9–O218": [2.46, 2.7, 2.8, 2.8, 2.84, 2.87, 2.92], "In9–O250": [2.43, 2.41, 2.36, 2.35, 2.42, 2.59, 2.79], "Hf144–O195": [3.04, 2.52, 2.47, 2.51, 2.53, 2.47, 2.51], "Hf161–O201": [4.65, 4.46, 3.89, 3.38, 2.49, 2.51, 2.29], "Hf161–H261": [2.24, 2.06, 1.88, 1.81, 1.85, 2.19, 2.95], "Hf167–O201": [2.26, 2.35, 3.17, 3.68, 4.18, 4.13, 4.29], "Hf172–O201": [2.81, 2.95, 3.23, 3.71, 4.3, 4.26, 4.43], "Hf173–H261": [2.12, 2.56, 3.41, 3.92, 4.47, 4.28, 4.55], "Hf174–O221": [3.57, 3.46, 3.05, 2.32, 2.27, 2.15, 2.07], "Hf174–H261": [2.34, 2.28, 2.2, 2.8, 3.14, 2.76, 2.82], "O257–H261": [2.7, 2.63, 2.39, 2.32, 2.41, 1.38, 0.97]}}}, "hydrogen's_vibrations_in_r²SCAN": {"moving_atoms_with_all_others_held": ["H261"], "harmonic_modes_per_cm": {"start": [807, 967, 1129], "top": ["1369i", 724, 889], "end": [796, 905, 3508]}, "zero_point_energy_to_add_eV": {"barrier": {"H": -0.08, "D": -0.057}, "reverse_barrier": {"H": -0.223, "D": -0.158}, "reaction_energy": {"H": 0.143, "D": 0.101}}}, "electrons_in_HSE06": {"gap of amorphous In₃GaZn₂O₈, eV": 2.26, "start": {"iao_charges": {"H261": -0.33, "Hf173": 1.47, "Hf161": 1.58, "Hf174": 1.5, "O257": -0.95}, "localised orbitals over the valence edge of amorphous In₃GaZn₂O₈": [{"eV": 4.79, "spin": "both", "filling": 0.0, "largest_shares": {"Hf161": 0.14, "Hf173": 0.08, "H261": 0.07, "In31": 0.03}}]}, "top": {"iao_charges": {"H261": 0.08, "Hf173": 1.49, "Hf161": 1.51, "Hf174": 1.57, "O257": -0.85}, "hirshfeld_spins": {"Hf161": 0.3, "H261": 0.27, "O257": 0.18}}, "end": {"iao_charges": {"H261": 0.39, "Hf173": 1.5, "Hf161": 1.61, "Hf174": 1.57, "O257": -0.83}}}, "ends_in_r²SCAN": {"start": [{"atom": "H261", "bonds_angstrom": {"Hf173": 2.123, "Hf161": 2.24, "Hf174": 2.342}, "bond_angles_degrees": [99.2, 111.5, 124.1]}, {"atom": "Hf173", "bonds_angstrom": {"O136": 2.0, "H261": 2.123, "O243": 2.134, "O229": 2.161, "O139": 2.172, "O201": 2.205, "O89": 2.281, "O64": 2.699}}, {"atom": "Hf161", "bonds_angstrom": {"O76": 1.98, "O213": 2.085, "O72": 2.09, "O229": 2.142, "O104": 2.188, "H261": 2.24}}, {"atom": "Hf174", "bonds_angstrom": {"O117": 1.95, "O201": 1.985, "O257": 2.057, "O137": 2.068, "O130": 2.161, "H261": 2.342}}, {"atom": "O257", "bonds_angstrom": {"Ga11": 1.84, "Zn51": 1.915, "Hf174": 2.057}, "bond_angles_degrees": [95.8, 116.0, 130.3]}], "end": [{"atom": "H261", "bonds_angstrom": {"O257": 0.973}}, {"atom": "Hf173", "bonds_angstrom": {"O136": 1.926, "O201": 2.051, "O243": 2.167, "O229": 2.167, "O139": 2.206, "O89": 2.288, "O64": 2.654}}, {"atom": "Hf161", "bonds_angstrom": {"O76": 2.009, "O72": 2.092, "O229": 2.125, "O213": 2.134, "O104": 2.153, "O201": 2.288}}, {"atom": "Hf174", "bonds_angstrom": {"O117": 2.007, "O137": 2.049, "O221": 2.067, "O201": 2.119, "O130": 2.132, "O257": 2.289}}, {"atom": "O257", "bonds_angstrom": {"H261": 0.973, "Ga11": 1.971, "Zn51": 2.019, "Hf174": 2.289}, "bond_angles_degrees": [92.1, 100.0, 103.0, 113.7, 116.9, 128.0]}]}, "near_atoms_in_r²SCAN_angstrom": {"start": {"H261": [-1.39, -0.65, 1.47], "O257": [-0.18, 1.39, 0.17], "Hf161": [-0.07, -2.19, 0.51], "O201": [-1.79, 0.78, 3.65], "Zn51": [1.51, 1.61, -0.71], "O104": [-1.07, -1.67, -1.37], "O114": [1.98, 0.1, -1.85], "Hf174": [-0.65, 1.46, 2.17], "Ga11": [-1.53, 2.5, -0.39], "O137": [0.95, 0.24, 2.66], "O72": [1.61, -2.15, 1.74], "O78": [-2.46, 1.5, -1.56], "In28": [-2.96, -0.65, -1.74], "O113": [2.68, 2.02, 0.78], "O130": [-2.17, 2.76, 1.35], "O229": [-0.64, -2.65, 2.52], "O95": [1.48, 2.67, -2.43], "O117": [0.41, 2.99, 2.73], "O63": [-3.81, -1.53, -0.03], "Hf173": [-2.19, -1.36, 3.3], "O191": [-1.09, 4.16, -1.09], "Zn55": [-3.08, -3.19, 0.7], "O89": [-4.02, -0.18, 2.61], "O221": [-0.58, 2.32, 5.63], "O136": [-3.37, -2.83, 2.65], "Hf144": [4.48, 3.02, 0.73], "Hf164": [0.57, 3.53, 4.72], "O195": [-3.92, 4.03, -0.46], "O250": [-2.95, -4.41, -1.99], "Hf167": [-1.26, 0.49, 5.82], "Hf172": [-4.53, 0.78, 4.27], "In5": [-2.75, 4.64, -2.53], "In9": [-3.89, -3.77, -4.13], "O218": [-5.15, 5.48, -2.95], "O260": [-3.67, -5.47, -5.39]}, "top, those over 0.1 Å from the start": {"H261": [0.0, 0.0, 0.0], "O257": [-0.07, 1.36, 0.25], "O201": [-1.4, -0.48, 1.86], "Zn51": [1.61, 1.67, -0.7], "Hf174": [-0.65, 1.37, 2.31], "O137": [1.04, 0.25, 2.76], "O78": [-2.43, 1.5, -1.47], "O113": [2.8, 2.09, 0.75], "O130": [-2.11, 2.69, 1.48], "O229": [-0.64, -2.81, 2.55], "O117": [0.7, 2.89, 2.55], "Hf173": [-2.24, -1.56, 3.29], "O221": [-0.92, 1.8, 4.4], "O136": [-3.43, -2.93, 2.61], "Hf144": [4.63, 3.05, 0.74], "Hf164": [0.52, 3.47, 4.5], "O195": [-4.21, 3.88, -0.14], "O250": [-3.05, -4.5, -1.98], "Hf167": [-1.26, 0.4, 5.89], "Hf172": [-4.67, 0.79, 4.27], "In5": [-2.85, 4.87, -3.2], "In9": [-3.88, -3.55, -4.24], "O218": [-5.23, 5.28, -2.92], "O260": [-3.54, -5.44, -5.23]}, "end, those over 0.1 Å from the start": {"H261": [-0.41, 0.58, -0.35], "Hf161": [-0.11, -2.19, 0.6], "O201": [-1.27, -0.56, 1.71], "Zn51": [1.68, 1.76, -0.73], "O104": [-1.07, -1.6, -1.24], "Hf174": [-0.63, 1.36, 2.35], "Ga11": [-1.59, 2.61, -0.29], "O137": [1.05, 0.25, 2.73], "O78": [-2.45, 1.49, -1.39], "O113": [2.8, 2.09, 0.76], "O130": [-2.09, 2.67, 1.51], "O229": [-0.67, -2.87, 2.53], "O117": [0.67, 2.88, 2.5], "Hf173": [-2.24, -1.54, 3.23], "O191": [-0.97, 4.16, -0.97], "Zn55": [-3.15, -3.29, 0.65], "O89": [-3.91, -0.12, 2.61], "O221": [-0.93, 1.75, 4.36], "O136": [-3.44, -2.92, 2.62], "Hf144": [4.64, 3.05, 0.75], "Hf164": [0.53, 3.47, 4.51], "O195": [-4.15, 3.87, -0.13], "O250": [-3.01, -4.49, -1.85], "Hf167": [-1.27, 0.36, 5.9], "Hf172": [-4.65, 0.78, 4.24], "In5": [-2.87, 4.94, -3.21], "In9": [-3.88, -3.48, -4.29], "O218": [-5.2, 5.31, -2.91], "O260": [-3.54, -5.4, -5.22]}}, "run_times": ["r²SCAN relaxation in our DFT code (260 atoms): 135 s on 16 vCPUs (AMD EPYC).", "r²SCAN single point with a search for lower states in our DFT code, 4 runs (260 atoms): 209 to 630 s each on 32 vCPUs (AMD EPYC, Intel Xeon).", "sketches of the reaction's routes from a model of springs: 4 s on 2 vCPUs (AMD EPYC).", "searches for saddles and their ends with a learned potential, and not DFT (260 atoms): 47 s on one shared H100.", "r²SCAN single point in our DFT code, 4 runs (260 atoms): 92 to 142 s each on 16 vCPUs (AMD EPYC, Intel Xeon).", "r²SCAN relaxation of a reaction's end in our DFT code, 6 runs (260 atoms): 201 to 766 s each on 16 vCPUs (AMD EPYC, Intel Xeon).", "r²SCAN elastic band in our DFT code (260 atoms): 1,580 s on 32 vCPUs (Intel Xeon).", "HSE06 single point with a search for lower states in our DFT code, 3 runs (260 atoms): 66 to 86 s each on one H200.", "HSE06 single point with a search for lower states in our DFT code (260 atoms): 63 s on one H100.", "HISS single point with a search for lower states in our DFT code, 2 runs (260 atoms): 79 to 84 s each on one H200.", "HISS single point with a search for lower states in our DFT code, 2 runs (260 atoms): 93 to 108 s each on one H100.", "r²SCAN displacements of hydrogen in our DFT code, 3 runs (260 atoms): 351 to 405 s each on 16 vCPUs (AMD EPYC)."]}